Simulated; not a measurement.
{"formula": "HfZrO4", "space_group": "Cmmm", "property": "a dopant's or impurity's charge states, levels and formation energy", "of": {"defect": "Zn on Hf's site"}, "series": ["Guests on Hf's site in HfZrO4 (Cmmm)", "Zn on Hf's site in different crystals"], "results": {"r²SCAN": {"method": {"name": "r²SCAN supercell at one k-point, searched from several starting structures in PBEsol, corrected for its size, and set against HSE06's band edges, with the energies of the states that are stable or nearly so from a larger supercell of 144 atoms", "program": "VASP 6.6.1 for the supercells and the alignment of the band edges, and our DFT code for the host's permittivities, gap in HSE06 and competing phases, with our own scripts for the search, the relaxations and the size correction", "known_error": "As it's run here, against 16 measured levels of s and p elements on a site (12 in Si or Ge), this method was 0.09 eV off on average, or 7% of the gap (34% at worst), where guessing mid-gap is 31% off. That passed our mark. It gave no value for 2 more. The tests of the method as it's run here weren't blind: the calculation, and our rules for which values count, were refined after results on those cases had been seen, though nothing was fitted to them. Localised holes have come out as much as 0.8 eV too deep, which for Zn in Ga₂O₃ was 108% of the measured depth. Formation energies were checked only for 8 interstitial 3d metals in Si, and were 0.43 eV (16%) from measured ones on average, and mostly too low.", "formation_energies": "They are VASP's, all lowered by 0.21 eV, which is our DFT code's difference from it on single points at a charge of −2, each with its own elements. That is because VASP's PAW files here are lighter. At a charge of +1 the shifted energy still lies about 0.17 eV above our DFT code's."}, "values": {"host_band_gap_in_HSE06_eV": 5.3, "stable_charges": null, "transition_levels": [{"charges": "+1/0", "above_valence_band_eV": null, "below_conduction_band_eV": null}, {"charges": "0/-1", "above_valence_band_eV": null, "below_conduction_band_eV": null}, {"charges": "-1/-2", "rests_on": "the carrier's orbital in the distorted cell without it, which avoids self-interaction", "above_valence_band_eV": 0.92, "below_conduction_band_eV": 4.38, "kind": "hole localised at the defect"}], "formation_energy_with_fermi_level_at_valence_band_top_eV": {"+1": 3.35, "0": null, "-1": 4.62, "-2": 5.54}, "formation_energy_with_fermi_level_in_mid_gap_eV": 0.24, "growth_for_these_energies": {"favours_the_defect": "most", "chemical_potentials_from_elements_at_0_K_eV": {"Zn": -2.18, "Hf": -9.21}, "in_equilibrium_with": ["the phases into which the crystal would decompose, in its place", "O₂ gas at 1000 K and 1 bar", "solid ZnO from the Materials Project", "solid HfO₂ from the Materials Project"]}, "unpaired_electrons": {"+1": 1, "0": 0, "-1": 1, "-2": 0}}, "bader_charges": {"method": "Bader's partition of r²SCAN's density in our DFT code, on VASP's structures and spins, in units of e. They are usually much smaller than formal charges.", "by_the_cell's_charge": {"+1": {"guest": 1.41, "atom_that_it_replaces": 2.75, "nearest_neighbours": [{"element": "O", "count": 5, "mean_charge": -1.13, "in_the_perfect_crystal": -1.37}]}, "−2": {"guest": 1.41, "atom_that_it_replaces": 2.75, "nearest_neighbours": [{"element": "O", "count": 6, "mean_charge": -1.32, "in_the_perfect_crystal": -1.37}]}}}, "second_code": {"method": "Our DFT code repeated the stable states in r²SCAN as single points on VASP's structures and spins, with its own PAW files and its own energies of the elements. It then searched each for a lower electronic state, with the spin free and the atoms held. The structures, the band edges, any change in a larger supercell and any hydrogen-like estimate are taken from the first calculation, so those aren't checked. For a localised carrier only the closed shell at its structure was repeated, since its energy is taken from that.", "levels_above_valence_band": {"(−1/−2)": {"VASP_eV": 0.92, "dft_eV": 0.93, "difference_as_percent_of_the_gap": 0.2}}, "formation_energy_from_the_elements_in_mid_gap": {"VASP_eV": 7.48, "dft_eV": 7.26, "difference_as_percent": -2.8}, "search_by_charge": {"+1": "It found no state more than 0.05 eV lower.", "−2": "It found no state more than 0.05 eV lower."}}}, "HSE06": {"method": {"name": "HSE06 supercell at one k-point, with the atoms relaxed from where r²SCAN left them after a search in PBEsol, and corrected for its size, with r²SCAN's changes of energy in a larger supercell of 144 atoms", "program": "Our DFT code, after the semilocal runs in VASP 6.6.1, with our own scripts for the search, the relaxations and the size correction", "known_error": "As it's run here, against 18 measured levels of s and p elements on a site (13 in Si or Ge), this method was 0.08 eV off on average, or 9% of the gap (36% at worst), and mostly too high, where guessing mid-gap is 32% off. That passed our mark. The tests of the method as it's run here weren't blind: the calculation, and our rules for which values count, were refined after results on those cases had been seen, though nothing was fitted to them. It usually binds a localised hole less deeply than the study in r²SCAN does."}, "values": {"host_band_gap_eV": 5.36, "stable_charges": null, "transition_levels": [{"charges": "+1/-2", "above_valence_band_eV": null, "below_conduction_band_eV": null}]}}, "DD-RSH-CAM": {"method": {"name": "DD-RSH-CAM supercell at one k-point, with the atoms relaxed from where r²SCAN left them after a search in PBEsol, and corrected for its size, with r²SCAN's changes of energy in a larger supercell of 144 atoms", "program": "Our DFT code, after the semilocal runs in VASP 6.6.1, with our own scripts for the search, the relaxations and the size correction", "known_error": "As it's run here, against 16 measured levels of s and p elements on a site (13 in Si or Ge), this method was 0.10 eV off on average, or 10% of the gap (42% at worst), and mostly too high, where guessing mid-gap is 31% off. That passed our mark. It gave no value for 2 more. The tests of the method as it's run here weren't blind: the calculation, and our rules for which values count, were refined after results on those cases had been seen, though nothing was fitted to them. Localised holes have come out over 1 eV too deep, which for Li in MgO is over 150% of the measured depth."}, "values": {"host_band_gap_eV": 6.52, "stable_charges": null, "transition_levels": [{"charges": "+1/-1", "above_valence_band_eV": null, "below_conduction_band_eV": null}, {"charges": "-1/-2", "above_valence_band_eV": 1.76, "below_conduction_band_eV": 4.76}]}}}, "agreement": "This defect has no settled list of stable charges in r²SCAN, HSE06 or DD-RSH-CAM, so the functionals aren't compared on those, or on whether it has donor or acceptor levels. The one level that can be compared is (−1/−2): r²SCAN and DD-RSH-CAM put it 17% and 27% of the way up their gaps, and differ by 10% of the gap. Levels that aren't settled in r²SCAN, HSE06 and DD-RSH-CAM are left out of this comparison, and may differ more. These results aren't independent: the hybrids start from r²SCAN's structures and spins, or from each other's, and try no other charge, and r²SCAN takes HSE06's band edges.", "formation_energy_from_the_elements_in_mid_gap": {"about": "The guest comes from its element at 0 K, and any atom that it replaces returns to its own, so no compound limits their chemical potentials. The Fermi level is in the middle of HSE06's gap, and each method has its own lowest charge there. The elements have r²SCAN's structures and magnetic orders in each method, but for weak moments and moves worth under 0.05 eV, and any change that r²SCAN found in a larger supercell is added in each. Unless it's noted otherwise, the r²SCAN and rev-vdW-DF2 values are VASP's, shifted by our DFT code's difference from it on single points in r²SCAN. The HSE06 value comes from the same code and supercells as its levels, with no dispersion forces. The rev-vdW-DF2 value comes from single points in VASP on r²SCAN's structures and spins, at each charge within 0.5 eV of the lowest in r²SCAN. HSE06's and rev-vdW-DF2's formation energies haven't been checked against measurements. HSE06's value rests on elemental Hf, and a hybrid is poorly suited to a metal with partly filled d bands. The shift of VASP's values is 0.21 eV downwards.", "r²SCAN": {"program": "VASP, shifted towards our DFT code", "charge": -2, "energy_eV": 7.26}, "HSE06": {"program": "our DFT code", "charge": -2, "energy_eV": 7.23, "by_charge_with_fermi_level_at_valence_band_top_eV": {"−2": 12.58}}, "rev-vdW-DF2": {"program": "VASP, shifted towards our DFT code", "charge": -2, "energy_eV": 6.84}, "agreement": {"on_the_sign": "they agree", "spread_eV": 0.42, "spread_as_percent_of_the_mean_size": 6}}, "explaining_quantities": {"about": "These are for the first supercell, and the charges that came out stable, except those whose energy is only an estimate. Each functional relaxes from the last one's structure, and stops once it's predicted to gain under 8 meV more (16 in r²SCAN, after its first step), so distances may be a few hundredths of an Å off its own minimum, or still the last one's. One k-point can split bonds that should be equal, by as much as 6% for a soft centre in a narrow gap, and so a splitting of that size doesn't show a real distortion. A guest's move off its site may be false too. Orbitals are Kohn–Sham ones at the supercell's one k-point, which misses the band edges, and count from that functional's own valence-band top with no correction for the cell's charge, so they aren't transition levels. The nearest atoms needn't all be bonded.", "host_band_edges_on_r²SCAN's_structure_with_the_mean_potentials_aligned": {"r²SCAN": {"valence_band_top_eV": 0.0, "conduction_band_bottom_eV": 4.17}, "HSE06": {"valence_band_top_eV": -0.7, "conduction_band_bottom_eV": 4.59}}, "host_static_permittivity_in_r²SCAN_principal_values": [27.3, 30.3, 32.2], "r²SCAN": {"moments_and_shares": "within VASP's atomic spheres", "nearest_atoms_of_the_replaced_atom_Å": {"O": [2.08, 2.08, 2.09, 2.09, 2.09, 2.09]}, "by_charge": {"+1": {"is_settled": false, "nearest_atoms_Å": {"O": [1.92, 1.94, 2.03, 2.15, 2.25, 2.53]}, "guest_off_its_site_Å": 0.43, "largest_move_of_a_host_atom_Å": 1.28, "the_cell's_moment_μB": 1, "moment_on_the_guest_μB": 0.03, "highest_filled_orbital": {"eV": -0.13, "percent_on_the_guest": 1}, "lowest_empty_orbital": {"eV": 0.7, "percent_on_the_guest": 6}}, "-1": {"is_settled": false, "nearest_atoms_Å": {"O": [2.09, 2.09, 2.1, 2.14, 2.21, 2.22]}, "guest_off_its_site_Å": 0.09, "largest_move_of_a_host_atom_Å": 0.15, "percent_of_the_trapped_carrier_on_the_guest": 1}, "-2": {"is_settled": false, "no_atom_moved_in_this_functional": true, "nearest_atoms_Å": {"O": [2.08, 2.1, 2.17, 2.18, 2.2, 2.2]}, "guest_off_its_site_Å": 0.01, "largest_move_of_a_host_atom_Å": 0.1, "the_cell's_moment_μB": 0, "highest_filled_orbital": {"eV": -0.09, "percent_on_the_guest": 3}, "lowest_empty_orbital": {"eV": 4.37, "percent_on_the_guest": 0}}}}, "HSE06": {"moments_and_shares": "Hirshfeld's and Voronoi's, in our DFT code", "nearest_atoms_of_the_replaced_atom_Å": {"O": [2.09, 2.09, 2.1, 2.1, 2.1, 2.1]}, "by_charge": {"+1": {"is_settled": false, "nearest_atoms_Å": {"O": [1.91, 1.92, 2.01, 2.3, 2.33, 2.56]}, "guest_off_its_site_Å": 0.53, "largest_move_of_a_host_atom_Å": 1.3, "the_cell's_moment_μB": 1, "moment_on_the_guest_μB": 0.02, "highest_filled_orbital": {"eV": -0.12, "percent_on_the_guest": 0}, "lowest_empty_orbital": {"eV": 2.52, "percent_on_the_guest": 3}}, "-2": {"is_settled": false, "nearest_atoms_Å": {"O": [2.1, 2.11, 2.17, 2.18, 2.19, 2.2]}, "guest_off_its_site_Å": 0.01, "largest_move_of_a_host_atom_Å": 0.09, "the_cell's_moment_μB": 0, "highest_filled_orbital": {"eV": -0.12, "percent_on_the_guest": 0}, "lowest_empty_orbital": {"eV": 5.5, "percent_on_the_guest": 0}}}}, "DD-RSH-CAM": {"moments_and_shares": "Hirshfeld's and Voronoi's, in our DFT code", "nearest_atoms_of_the_replaced_atom_Å": {"O": [2.09, 2.09, 2.09, 2.09, 2.1, 2.1]}, "by_charge": {"+1": {"is_settled": false, "nearest_atoms_Å": {"O": [1.91, 1.92, 2.01, 2.33, 2.37, 2.56]}, "guest_off_its_site_Å": 0.56, "largest_move_of_a_host_atom_Å": 1.33, "the_cell's_moment_μB": 1, "moment_on_the_guest_μB": 0.01, "highest_filled_orbital": {"eV": -0.15, "percent_on_the_guest": 0}, "lowest_empty_orbital": {"eV": 4.19, "percent_on_the_guest": 3}}, "-1": {"is_settled": false, "nearest_atoms_Å": {"O": [2.08, 2.13, 2.13, 2.14, 2.22, 2.25]}, "guest_off_its_site_Å": 0.14, "largest_move_of_a_host_atom_Å": 0.17, "the_cell's_moment_μB": 1, "moment_on_the_guest_μB": 0.0, "highest_filled_orbital": {"eV": -0.14, "percent_on_the_guest": 0}, "lowest_empty_orbital": {"eV": 3.85, "percent_on_the_guest": 1}}, "-2": {"is_settled": false, "nearest_atoms_Å": {"O": [2.13, 2.14, 2.18, 2.18, 2.2, 2.2]}, "guest_off_its_site_Å": 0.01, "largest_move_of_a_host_atom_Å": 0.1, "the_cell's_moment_μB": 0, "highest_filled_orbital": {"eV": -0.12, "percent_on_the_guest": 0}, "lowest_empty_orbital": {"eV": 6.68, "percent_on_the_guest": 0}}}}}, "structure": {"host": {"relaxed_in": "r²SCAN", "relaxed_by": "our DFT code", "cell": {"a": 6.855, "b": 6.871, "c": 3.238}, "sites": [["Hf", "2a", 0, 0, 0], ["Zr", "2c", 0.5, 0, 0.5], ["O", "4g", 0.3043, 0, 0], ["O", "4j", 0, 0.1935, 0.5]], "starting_structure": "a calculated one from the Materials Project"}, "defect_in_r²SCAN": {"supercell_vectors_Å": [[6.855, -6.871, 0.0], [-6.855, -6.871, 0.0], [0.0, 0.0, -9.715]], "the_16_nearest_atoms_from_the_guest_by_charge_Å": {"+1, not settled": [["O", -1.88, 0.34, 0.12], ["O", 0.33, -1.09, -1.58], ["O", 0.25, -1.02, 1.74], ["O", 1.66, 1.04, 0.89], ["O", 0.27, 1.63, -1.53], ["O", 0.78, 1.64, 1.76], ["Hf", 0.31, 0.33, -3.04], ["O", -1.08, -3.13, 0.1], ["Hf", 0.29, 0.12, 3.44], ["Zr", -3.11, 0.32, -1.5], ["Zr", 0.28, -3.13, -1.52], ["Zr", 0.27, -3.09, 1.72], ["O", 1.62, -3.16, 0.11], ["Zr", -3.16, 0.32, 1.71], ["O", -1.78, 0.31, -3.12], ["O", -1.76, 0.36, 3.32]], "-1, not settled": [["O", 2.09, -0.1, 0.04], ["O", 0.0, 1.28, -1.65], ["O", -2.09, -0.1, 0.04], ["O", 0.0, 1.27, 1.73], ["O", 0.0, -1.44, 1.68], ["O", 0.0, -1.47, -1.67], ["Hf", 0.0, -0.1, -3.14], ["Hf", 0.0, 0.02, 3.32], ["O", 1.35, 3.36, 0.03], ["O", -1.35, 3.36, 0.03], ["Zr", 0.0, 3.3, -1.59], ["Zr", 0.0, 3.29, 1.64], ["Zr", 3.36, -0.1, -1.57], ["Zr", -3.37, -0.1, -1.57], ["Zr", 3.39, -0.09, 1.61], ["Zr", -3.39, -0.09, 1.61]], "-2, not settled": [["O", 2.08, 0.01, 0.0], ["O", -2.1, 0.01, 0.0], ["O", 0.0, -1.36, 1.7], ["O", -0.01, -1.36, -1.71], ["O", 0.0, 1.39, 1.7], ["O", -0.01, 1.39, -1.71], ["Hf", -0.01, 0.01, 3.19], ["Hf", -0.01, 0.01, -3.2], ["O", 1.35, -3.44, -0.01], ["O", -1.36, -3.44, 0.0], ["O", 1.35, 3.46, 0.0], ["O", -1.36, 3.46, 0.0], ["Zr", 3.36, 0.01, 1.59], ["Zr", 3.37, 0.01, -1.6], ["Zr", -3.38, 0.01, 1.59], ["Zr", -3.37, 0.01, -1.6]]}}}, "notes": {"on all the methods": ["Charges from +2 to −4 were calculated, in a supercell of 72 atoms whose images lie 9.7 Å apart. There, at one mean-value k-point, away from Γ, VASP relaxed 58 defect structures with PBEsol, and then, with r²SCAN, the best at each charge that the defect held. A relaxation stops, often at its first step in the second functional, once it is predicted to gain under 4 meV more in the first or 8 meV in the second (16 after its first step), and that gain is counted. One that runs out of steps may have up to 50 meV left. The size correction (after Kumagai and Oba) uses a static permittivity of 27 to 32 by axis. Of the structures in PBEsol, 28 began from random distortions, at charges of +1, 0 and −2, and 23 of these came to no usable end. Where PBEsol left other forms near the best there, the lowest few were relaxed in r²SCAN too. Last, one in PBEsol began from the best structure of a nearby charge. That stage found no clearly lower state that is counted.", "Only the nearest neighbours are listed, so longer bonds may be left out.", "Every value leaves out spin–orbit coupling, which in r²SCAN hardly changes the host's gap.", "The host was relaxed with its symmetry kept. On a coarser k-mesh that both codes took, VASP's gap with the supercell's PAW files differs from our DFT code's in HSE06 by −0.014 eV (−0.3%), and in DD-RSH-CAM by −0.007 eV (−0.1%).", "DD-RSH-CAM's share of exact exchange comes from the electronic permittivity in r²SCAN, and wasn't made self-consistent. Fitted to the screening in the random-phase approximation on r²SCAN's bands, its inverse range is 1.44 Å⁻¹.", "The search can still miss a lower structure. In 91 settled defects of a random sample, twelve further random starting structures at each charge that they held lowered the least energy at some Fermi level by over 0.1 eV in 11, in r²SCAN's first supercell. The median of those falls was 0.4 eV (17% of the gap), and the largest 1.9 eV. Counting unstable charges too, 27 of 424 states fell by over 0.1 eV. This record's values include no such further random structures.", "To scale any error here, 0.1 eV is 1.9% of this crystal's gap in HSE06. The tests and other runs of ours that the methods' notes cite mostly used earlier builds of the programs."], "on r²SCAN": ["Aligned by the mean electrostatic potential, HSE06's valence-band top lies 0.70 eV below r²SCAN's, and its conduction-band bottom 0.42 eV above r²SCAN's, whose gap is 4.17 eV with the supercell's settings. Unless it is said below, a deep level stays put while those edges move, so its depth changes by that edge's shift.", "With r²SCAN, VASP also relaxed the states that are stable or nearly so in a larger supercell, of 144 atoms whose images lie 13.7 Å apart, and corrected them likewise. That changed their energies by 0.00 eV at +1, −0.05 eV at 0, 0.00 eV at −1 with the hole trapped and +0.04 eV at −2. The results include those changes, while the structures and the relaxation that follows a capture are the first cell's. Any other charge takes the change of the nearest one that was repeated without a trapped carrier. Counting from the valence-band top, the first cell alone gave (+1/−1) at 0.63 eV; (−1/−2) at 0.88 eV. Not all of that is settled.", "At the level (−1/−2) the hole is localised on a single O (one with 1 Hf, 1 Zn and 1 Zr neighbours). Its energy is taken from the orbital that it empties, in the distorted cell with that orbital filled, since r²SCAN would spread it out, and moves with the valence-band top from r²SCAN to HSE06.", "At a charge of −2, it has 6 O at 2.08 to 2.20 Å, where Hf had 6 O at 2.09 Å. At a charge of +1, with one unpaired electron and 76% of the atoms' spin on two O, it has 5 O at 1.92 to 2.25 Å, where Hf had 6 O at 2.09 Å (of which 1 O is now 2.53 Å away), and lies 0.4 Å off the site, and one O atom has moved 1.3 Å off its site, and two O have formed a bond of 1.38 Å. At a charge of −1 the defect has the localised hole. 80% of its orbital is on one O. The O's bond to Zr, of 2.02 Å, lengthens by 0.22 Å, its bond to Hf, of 2.03 Å, lengthens by 0.17 Å, and its bond to Zn, of 2.17 Å, lengthens by 0.03 Å.", "These energies put the crystal 53 meV per atom above its competing phases of other formulas, so it is taken as level with them, which narrows the chemical potentials' range or fixes them.", "The following capture's numbers are only for information, and aren't settled, since the energy of one of its two charges isn't. At a charge of +1 the defect can capture an electron from the conduction-band bottom, which frees 4.36 eV. The atoms then move, by 3.2 amu^½ Å in mass-weighted distance, and give 1.30 eV to phonons, so the emission peaks at 3.05 eV. Of that relaxation, 0.35 eV is the correction for the cell's size, mostly for the ions' polarisation beyond it. The motion and its forces are only those within the cell. By the forces that set off that motion, the phonons' mean energy is 75 meV, and so the Huang–Rhys factor is 17. That makes the band 0.74 eV wide at half its height in the cold, and 0.78 eV at 300 K. The two states' parabolas cross 1.8 eV up, which is the classical barrier to capture without light. Any error in HSE06's gap passes into these energies. This capture is at the level (+1/0), 0.94 eV above the valence-band top and 4.36 eV below the conduction-band bottom. That isn't among the levels above, since the state at a charge of 0 misses being stable by 0.31 eV where it comes nearest. In that state, it has 5 O at 1.97 to 2.35 Å, where Hf had 6 O at 2.09 Å (of which 1 O is now 2.45 Å away), and lies 0.4 Å off the site, and one O atom has moved 1.1 Å off its site, and two O have formed a bond of 1.51 Å.", "The closed shell at a charge of 0 came out unstable beside a stable open one, from whose structure it may not have been started. So a lower form or spin of it may have been missed, and its energy and levels aren't settled. By this method a hole also traps itself in the perfect crystal, by 0.34 eV, so no more than the rest of its depth binds it to the defect.", "These numbers aren't settled, and are only for information. The charges that came out stable are +1, −1 and −2. With the Fermi level at the valence-band top, the formation energy came out at 4.29 eV at a charge of 0. Counted from the valence-band top, the runs put the level (+1/−1) at 0.63 eV.", "O₂ is taken as no richer than at 1000 K and 1 bar, and all else is at 0 K. With the Fermi level less than 2.53 eV below the conduction-band bottom its energy is below zero, so it would form until it had pushed the Fermi level back. No growth is in equilibrium with so unstable a crystal. ", "HSE06 often makes so wide a gap too narrow, by a few tenths of an eV or, in the widest, by over 2 eV, so levels may lie further from one edge or both than is given, and one just inside the true gap may be missed. The edges' error also passes into the formation energies of charged states, and of those with a shallow or localised carrier.", "The chemical potentials rest on energies at 0 K in r²SCAN, by our DFT code, of the elements, the host and any competing phases, each relaxed within its symmetry and searched for lower magnetic states in small cells. Those phases were picked from lists of known and predicted crystals by earlier calculations and learned potentials' estimates, so one may have been missed. Unmeasured cells that seem to be only the host with a little of the guest weren't counted.", "Between the charges +1 and −2 this Zn's Bader charge changes by only 0.01 e, so the carriers that make that difference probably lie mostly on the host's atoms."], "on HSE06": ["Our DFT code then relaxed the perfect cell and four of the defect's structures in HSE06, on the same lattice. The perfect cell's atoms moved by up to 0.01 Å, which gained 0.09 eV, and the defect's structures were given the same moves beforehand. The valence-band top and the gap of 5.36 eV are HSE06's by our DFT code for the crystal's own cell, whose atoms were relaxed likewise, but on a k-mesh and with its symmetry kept. That widened the gap by 0.06 eV.", "The study in r²SCAN has these doubts. The closed shell at a charge of 0 came out unstable beside a stable open one, from whose structure it may not have been started. So a lower form or spin of it may have been missed, and its energy and levels aren't settled. By this method a hole also traps itself in the perfect crystal, by 0.34 eV, so no more than the rest of its depth binds it to the defect. The hybrid started only from its structures, so a level beside a charge of 0 isn't settled here either.", "At each structure's end our DFT code searched for a lower electronic state, with the net spin free. The atoms were held in that search, so it can miss a state that is lower only once they have moved. For the states that count it found none more than 0.03 eV lower.", "With r²SCAN, VASP also relaxed the states that are stable or nearly so in a larger supercell, of 144 atoms whose images lie 13.7 Å apart, and corrected them likewise. That changed their energies by 0.00 eV at +1, −0.05 eV at 0, 0.00 eV at −1 and +0.04 eV at −2. HSE06 wasn't run in that cell, and its energies at those charges are given the same changes. Any other charge takes the change of the nearest one that was repeated without a trapped carrier. Where its own hole is spread and not trapped, that state takes the change of the one without it.", "As the Fermi level rises through the gap, the defect's charge seems to go from +1 to −2. (+1/−2) isn't settled, and came out 0.89 eV above the valence-band top and 4.47 eV below the conduction-band bottom. It takes more than one electron at once (negative U), and there the charge 0 lies 0.20 eV higher and −1 lies 0.19 eV higher.", "Counting from the valence-band top, the study from r²SCAN's energies, in HSE06's gap of 5.30 eV on r²SCAN's structure, has (+1/−1) at 0.63 eV; (−1/−2) at 0.92 eV. That study's energy at a charge of −1 isn't plain r²SCAN's, whose self-interaction tends to spread a carrier. The trapped hole's energy is taken from its orbital, as calculated in the same structure without that carrier. Not all of that study's levels are settled.", "At a charge of −2, it has 6 O at 2.10 to 2.20 Å, where Hf had 6 O at 2.10 Å. At a charge of +1, with one unpaired electron and 88% of the atoms' spin on two O, it has 4 O at 1.91 to 2.30 Å, where Hf had 6 O at 2.10 Å (of which 2 O are now 2.33 to 2.56 Å away), and lies 0.5 Å off the site, and one O atom has moved 1.3 Å off its site, and two O have formed a bond of 1.30 Å.", "The defect's own relaxation in HSE06 gained 0.17 eV at +1, 0.06 eV at 0, 0.01 eV at −1 and 0.00 eV at −2. With self-interaction taken out, the study in r²SCAN traps a hole 0.92 eV from the valence-band top, at a charge of −1. Methods can differ by half an eV or more on such a carrier, even on one structure.", "The following capture's numbers are only for information, and aren't settled, since one of its two states isn't counted as stable. At a charge of +1 the defect can capture an electron from the conduction-band bottom, which frees 4.27 eV. The atoms then move, by 3.4 amu^½ Å in mass-weighted distance, and give 1.74 eV to phonons, so the emission peaks at 2.53 eV. Of that relaxation, 0.36 eV is the correction for the cell's size, mostly for the ions' polarisation beyond it. The motion and its forces are only those within the cell. By the forces that set off that motion, the phonons' mean energy is 93 meV, and so the Huang–Rhys factor is 19. That makes the band 0.95 eV wide at half its height in the cold, and 0.97 eV at 300 K. The two states' parabolas cross 0.92 eV up, which is the classical barrier to capture without light. Any error in HSE06's gap passes into these energies. This capture is at the level (+1/0), 1.09 eV above the valence-band top and 4.27 eV below the conduction-band bottom. That isn't among the levels above, since the state at a charge of 0 misses being stable by 0.20 eV where it comes nearest. In that state, it has 5 O at 1.96 to 2.37 Å, where Hf had 6 O at 2.10 Å (of which 1 O is now 2.43 Å away), and lies 0.4 Å off the site, and one O atom has moved 1.1 Å off its site, and two O have formed a bond of 1.47 Å.", "HSE06 often makes so wide a gap too narrow, by a few tenths of an eV or, in the widest, by over 2 eV, so levels may lie further from one edge or both than is given, and one just inside the true gap may be missed.", "The search can miss holes that are trapped on separate anions, and the hybrid was given a further start for them only where its notes say so, on one choice of atoms. So a state with several holes may lie lower than any here, by some tenths of an eV or more, which would move or add levels on the valence band's side."], "on DD-RSH-CAM": ["Our DFT code then relaxed the perfect cell and four of the defect's structures in DD-RSH-CAM, on the same lattice. The perfect cell's atoms moved by up to 0.02 Å, which gained 0.13 eV, and the defect's structures were given the same moves beforehand. The valence-band top and the gap of 6.52 eV are DD-RSH-CAM's by our DFT code for the crystal's own cell, whose atoms were relaxed likewise, but on a k-mesh and with its symmetry kept. That widened the gap by 0.09 eV. DD-RSH-CAM's share of exact exchange falls from 100% at short range to 22% at long range, which is the inverse of the crystal's electronic permittivity, and is half way between at 0.3 Å. Where a band edge is made of d levels whose shell isn't full, DD-RSH-CAM's gap can be far too wide: by 1 to 3 eV in the monoxides from MnO to NiO (Liu et al., 2020, J. Phys.: Condens. Matter 32, 015502). In our tests it is 0.7 eV too wide in TiO₂, whose shell is empty, and in LiCoO₂, whose cobalt has no moment, it is 6.5 eV where HSE06 gives 4.2.", "The study in r²SCAN has these doubts. The closed shell at a charge of 0 came out unstable beside a stable open one, from whose structure it may not have been started. So a lower form or spin of it may have been missed, and its energy and levels aren't settled. By this method a hole also traps itself in the perfect crystal, by 0.34 eV, so no more than the rest of its depth binds it to the defect. The hybrid started only from its structures, so a level beside a charge of 0 isn't settled here either.", "At each structure's end our DFT code searched for a lower electronic state, with the net spin free. The atoms were held in that search, so it can miss a state that is lower only once they have moved. For the states that count it found none more than 0.03 eV lower.", "With r²SCAN, VASP also relaxed the states that are stable or nearly so in a larger supercell, of 144 atoms whose images lie 13.7 Å apart, and corrected them likewise. That changed their energies by 0.00 eV at +1, −0.05 eV at 0, 0.00 eV at −1 and +0.04 eV at −2. DD-RSH-CAM wasn't run in that cell, and its energies at those charges are given the same changes. Any other charge takes the change of the nearest one that was repeated without a trapped carrier. Where its own hole is spread and not trapped, that state takes the change of the one without it.", "As the Fermi level rises through the gap, the defect's charge seems to go from +1 to −1, then −2. (+1/−1) isn't settled, and came out 1.66 eV above the valence-band top and 4.86 eV below the conduction-band bottom. It takes more than one electron at once (negative U), and there the charge 0 lies 0.28 eV higher. (−1/−2) lies 1.76 eV above the valence-band top and 4.76 eV below the conduction-band bottom.", "Counting from the valence-band top, the study from r²SCAN's energies, in HSE06's gap of 5.3 eV, has (+1/−1) at 0.63 eV; (−1/−2) at 0.92 eV. That puts (+1/−1) 4.67 eV and (−1/−2) 4.38 eV below HSE06's conduction-band bottom. That study's energy at a charge of −1 isn't plain r²SCAN's, whose self-interaction tends to spread a carrier. The trapped hole's energy is taken from its orbital, as calculated in the same structure without that carrier. Not all of that study's levels are settled.", "At a charge of −2, it has 6 O at 2.13 to 2.20 Å, where Hf had 6 O at 2.10 Å. At a charge of −1, with one unpaired electron and 89% of the atoms' spin on one O, it has 6 O at 2.08 to 2.25 Å, where Hf had 6 O at 2.10 Å. At a charge of +1, with one unpaired electron and 92% of the atoms' spin on two O, it has 3 O at 1.91 to 2.01 Å, where Hf had 6 O at 2.10 Å (of which 3 O are now 2.33 to 2.56 Å away), and lies 0.6 Å off the site, and one O atom has moved 1.3 Å off its site, and two O have formed a bond of 1.29 Å.", "The defect's own relaxation in DD-RSH-CAM gained 0.30 eV at +1, 0.10 eV at 0, 0.03 eV at −1 and 0.01 eV at −2. With self-interaction taken out, the study in r²SCAN traps a hole 0.92 eV from the valence-band top, at a charge of −1. Methods can differ by half an eV or more on such a carrier, even on one structure.", "The following capture's numbers are only for information, and aren't settled, since one of its two states isn't counted as stable. At a charge of +1 the defect can capture an electron from the conduction-band bottom, which frees 4.58 eV. The atoms then move, by 3.4 amu^½ Å in mass-weighted distance, and give 1.89 eV to phonons, so the emission peaks at 2.69 eV. Of that relaxation, 0.38 eV is the correction for the cell's size, mostly for the ions' polarisation beyond it. The motion and its forces are only those within the cell. By the forces that set off that motion, the phonons' mean energy is 97 meV, and so the Huang–Rhys factor is 20. That makes the band 1.01 eV wide at half its height in the cold, and 1.03 eV at 300 K. The two states' parabolas cross 0.96 eV up, which is the classical barrier to capture without light. Any error in DD-RSH-CAM's gap passes into these energies. This capture is at the level (+1/0), 1.94 eV above the valence-band top and 4.58 eV below the conduction-band bottom. That isn't among the levels above, since the state at a charge of 0 misses being stable by 0.28 eV where it comes nearest. In that state, it has 5 O at 1.97 to 2.39 Å, where Hf had 6 O at 2.10 Å (of which 1 O is now 2.41 Å away), and lies 0.4 Å off the site, and one O atom has moved 1.2 Å off its site, and two O have formed a bond of 1.45 Å.", "The search can miss holes that are trapped on separate anions, and the hybrid was given a further start for them only where its notes say so, on one choice of atoms. So a state with several holes may lie lower than any here, by some tenths of an eV or more, which would move or add levels on the valence band's side."]}, "run_times": ["HSE06 single point, with a search for lower states, in our DFT code (72 atoms): 20 s on one H200.", "HSE06 relaxation, with a search for lower states, in our DFT code (72 atoms): 18 s on one H200.", "HSE06 band edges of the host in our DFT code (6 atoms): 9 s on 16 vCPUs (AMD EPYC).", "HSE06 relaxation of the host's own cell in our DFT code (6 atoms): 38 s on 8 vCPUs (Intel Xeon).", "HSE06 band edges of the host in our DFT code (6 atoms): 15 s on 8 vCPUs (AMD EPYC).", "HSE06 relaxation, with a search for lower states, in our DFT code, 4 runs (72 atoms): 936 to 4,700 s each on 8 vCPUs (Intel Xeon).", "DD-RSH-CAM single point, with a search for lower states, in our DFT code (72 atoms): 28 s on one H200.", "DD-RSH-CAM relaxation, with a search for lower states, in our DFT code (72 atoms): 21 s on one H200.", "DD-RSH-CAM band edges of the host in our DFT code (6 atoms): 15 s on 16 vCPUs (AMD EPYC).", "DD-RSH-CAM relaxation of the host's own cell in our DFT code (6 atoms): 37 s on 8 vCPUs (AMD EPYC).", "DD-RSH-CAM band edges of the host in our DFT code (6 atoms): 45 s on 8 vCPUs (Intel Xeon).", "DD-RSH-CAM relaxation, with a search for lower states, in our DFT code, 4 runs (72 atoms): 2,381 to 3,957 s each on 8 vCPUs (AMD EPYC, Intel Xeon).", "HSE06 single point, with a search for lower states, in our DFT code (72 atoms): 468 s on 8 vCPUs (Intel Xeon).", "DD-RSH-CAM single point, with a search for lower states, in our DFT code (72 atoms): 298 s on 8 vCPUs (AMD EPYC).", "HSE06 single point of a reference in our DFT code, 2 runs (2 atoms): 28 to 61 s each on 8 vCPUs (AMD EPYC).", "r²SCAN single point, with a search for lower states, in our DFT code, 4 runs (72 atoms): 44 to 125 s each on 8 vCPUs (AMD EPYC, Intel Xeon).", "r²SCAN single point of a reference in our DFT code, 2 runs (2 atoms): 6 to 7 s each on 8 vCPUs (AMD EPYC)."]}